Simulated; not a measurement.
{"reaction": "Cu(hfac)2(py) → Cu(hfac)2 + pyridine", "what": "Loss of py from bis(hexafluoroacetylacetonato)(pyridine)copper as a neutral molecule, in the gas", "ligands": {"hfac": "hexafluoroacetylacetonato", "py": "pyridine"}, "about": "Each species is calculated as one uncharged molecule in vacuum, in its lowest form found, whatever its form in a real solid, liquid or vapour. Molecules are chosen to fill series, and some have never been made.", "series": ["Loss of L from Cu(hfac)2L as a neutral molecule, in the gas"], "method": {"program": "The DFT code, in Gaussian basis sets, with all electrons and scalar relativity (X2C).", "structures": "Shapes, conformers and spins were searched with the learned potential OrbMol-v2. The lowest few of each spin were then relaxed in PBE0-D3(BJ), which also gave the harmonic vibrations. That used x2c-TZVPPall on C and H, and the energies' basis on other atoms.", "energies": "Single points on those structures, each with a search for lower electronic states, in x2c-TZVPPall (quadruple zeta from K on) with added diffuse functions, and with no counterpoise correction. Open shells are unrestricted, and so is a singlet where that lowers it. Each species has the spin that is lowest in ωB97M-V, which is the main method. ωB97M(2) is a double hybrid. Its second-order term can fail badly for a partly filled d shell, above all in the first row.", "thermal_terms": "An ideal gas at 1 bar, of rigid rotors with PBE0-D3(BJ)'s unscaled harmonic vibrations. The entropy of modes under about 100 cm⁻¹ is damped by Grimme's formula. Only one conformer counts, so entropies and free energies of floppy molecules are rough. All the methods share these terms, and the spin–orbit shift.", "charges_and_bond_orders": "Intrinsic charges and spin populations come from the DFT code's own form of intrinsic atomic orbitals, and bond orders are Wiberg–Mayer indices in similar orbitals.", "spin_orbit_coupling": "Only degenerate radicals' first-order lowering is counted, from their PBE0 orbitals, or for a free atom from the DFT code's built-in PBE atom."}, "check_against_measurements": "On 25 measured binding enthalpies of neutral ligands (mostly CO on transition metals, and amines and ethers on group 13), ωB97M-V is off by a mean of 13 kJ/mol (12%), and misses the marks that were set beforehand. Its changes between like molecules are 52% off, and 23 of the 27 clear ones have the right sign. The other methods' mean errors are PBE0-D3(BJ) 14% (a miss), r²SCAN-D4 17% (a miss), ωB97M(2) 27% (a miss), CCSD(T) 9.9% on 18. CCSD(T)'s leaves out 2 cases with a free Cu atom or opposed spins, withheld by a rule made after this check showed that such values can be far off.", "check_of_the_search": "Of 139 random reactions that were searched again, with 2.5 times the effort and other random starts, 0 of 263 species and 2 of 32 saddles came out over 4 kJ/mol lower. The largest fall in a barrier was 41 kJ/mol (13%). The reaction enthalpies moved by a mean of 0.1 kJ/mol (0.04%). That leaves out 1 whose repeat hadn't ended.", "products_less_reactants": {"enthalpy_at_298_K_kJ_per_mol": {"ωB97M-V": 77.3, "PBE0-D3(BJ)": 72.0, "r²SCAN-D4": 73.3, "ωB97M(2)": 78.9}, "agreement": "The 4 values agree on its sign. They span 7 kJ/mol, or 9% of ωB97M-V's.", "its_parts_kJ_per_mol": {"ωB97M-V electronic energy": 83.7, "spin–orbit shift": 0.0, "PBE0-D3(BJ) zero-point energy": -4.1, "heating to 298 K": -2.2}, "PBE0-D3(BJ)_entropy_at_298_K_J_per_mol_K": 155, "ωB97M-V_Gibbs_energy_at_1_bar_kJ_per_mol": {"298 K": 31, "500 K": -3, "700 K": -36}, "D3(BJ)_dispersion's_part_of_PBE0's_value_kJ_per_mol": 23.0}, "the_broken_bond_in_PBE0-D3(BJ)": {"ligand": "py", "distances_Å": {"Cu–N": 2.011}, "bond_order": 0.29, "relaxed_force_constant_N_per_m": 110, "ligand's_intrinsic_charge_e": 0.16, "ligand's_Bader_charge_e": 0.18, "electronic_energy_to_part_the_unrelaxed_fragments_kJ_per_mol": 158, "their_relaxation_afterwards_kJ_per_mol": {"the rest": -77, "the ligand": -2}}, "ceilings_on_the_rate": {"method": "A rough ceiling, as no path was searched: the equilibrium constant, times the rate at which the two products would rejoin if every collision of hard spheres 5 Å across did so, and at most kT/h. A barrier to rejoining, a change of spin or the need to line up makes the real rate lower, perhaps by powers of ten. It's the forward rate alone, in the high-pressure limit, so a small molecule at a reactor's pressure can be far slower, and a surface far faster. The rates aren't checked against measurements, and an error of 10 kJ/mol changes one 8-fold at 300 °C. The methods share their entropies, whose error can be tenfold too, and isn't in the spread.", "200 °C": {"log10_of_the_rate_per_s": {"ωB97M-V": 9.5, "PBE0-D3(BJ)": 10.0, "r²SCAN-D4": 9.9, "ωB97M(2)": 9.3}, "spread_across_methods_in_powers_of_ten": 0.8, "in_ωB97M-V": {"set_by": "the products' parting", "ΔH_kJ_per_mol": 74, "log10_of_the_prefactor_of_exp(−ΔH/RT)_per_s": 17.7}}, "300 °C": {"log10_of_the_rate_per_s": {"ωB97M-V": 11.0, "PBE0-D3(BJ)": 11.5, "r²SCAN-D4": 11.3, "ωB97M(2)": 10.8}, "spread_across_methods_in_powers_of_ten": 0.6, "in_ωB97M-V": {"set_by": "the products' parting", "ΔH_kJ_per_mol": 73, "log10_of_the_prefactor_of_exp(−ΔH/RT)_per_s": 17.6}}, "400 °C": {"log10_of_the_rate_per_s": {"ωB97M-V": 12.0, "PBE0-D3(BJ)": 12.4, "r²SCAN-D4": 12.3, "ωB97M(2)": 11.9}, "spread_across_methods_in_powers_of_ten": 0.5, "in_ωB97M-V": {"set_by": "the products' parting", "ΔH_kJ_per_mol": 71, "log10_of_the_prefactor_of_exp(−ΔH/RT)_per_s": 17.6}}}, "species": [{"species": "Cu(hfac)2(py)", "name": "bis(hexafluoroacetylacetonato)(pyridine)copper", "formula": "C15H7CuF12NO4", "spin": "doublet", "⟨S²⟩_in_ωB97M-V": 0.752, "starts_relaxed": {"by the learned potential": 48, "by DFT, until clearly higher": 3}, "in_PBE0-D3(BJ)": {"bonds_to_the_centre": [{"ligand": "hfac", "count": 1, "binds": "by 2 of its 2 possible donor atoms", "distances_Å": {"Cu–O": [1.937, 2.178]}, "sum_of_those_bonds'_orders": 0.37, "ligand's_intrinsic_charge_e": -0.78}, {"ligand": "hfac", "count": 1, "binds": "by 2 of its 2 possible donor atoms", "distances_Å": {"Cu–O": [1.938, 1.957]}, "sum_of_those_bonds'_orders": 0.51, "ligand's_intrinsic_charge_e": -0.69}, {"ligand": "py", "count": 1, "distances_Å": {"Cu–N": 2.011}, "bond_order": 0.29, "relaxed_force_constant_N_per_m": 110, "ligand's_intrinsic_charge_e": 0.16}], "angles_degrees": {"N–Cu–O": [89, 90, 98, 168], "O–Cu–O": [88, 91, 94, 97, 172]}, "centre's_charge_e": {"intrinsic": 1.31, "Bader": 1.28}, "centre's_intrinsic_spin_population": 0.71, "dipole_moment_D": 7.14, "highest_filled_level_eV": -7.39, "orbital_gap_eV": 4.56, "zero_point_energy_kJ_per_mol": 594.6, "entropy_at_298_K_J_per_mol_K": 841, "strongest_harmonic_infrared_bands_[cm⁻¹,km/mol]": [[1191, 663], [1239, 1031], [1281, 851], [1595, 533], [1712, 598]], "atoms_Å": "Cu 0.000 0.000 0.000; F 3.084 2.551 -2.616; C 1.981 2.212 -3.282; F 2.347 1.828 -4.507; F 1.224 3.306 -3.410; C 1.202 1.127 -2.507; O 0.922 1.442 -1.346; C 0.884 -0.060 -3.194; C 0.147 -1.088 -2.637; C -0.198 -2.296 -3.522; F 0.274 -3.418 -2.983; F 0.287 -2.200 -4.760; F -1.529 -2.417 -3.618; O -0.334 -1.203 -1.480; H 1.211 -0.165 -4.215; F 3.515 -2.798 1.317; C 3.807 -1.520 1.076; F 4.739 -1.140 1.952; F 4.331 -1.435 -0.144; C 2.531 -0.665 1.165; O 1.675 -0.965 0.310; C 2.444 0.308 2.161; C 1.287 1.053 2.320; C 1.202 2.052 3.483; F 0.848 3.256 3.032; F 2.355 2.181 4.138; F 0.276 1.652 4.357; O 0.237 1.014 1.634; H 3.272 0.460 2.831; C -2.874 -0.082 -0.593; C -4.169 0.383 -0.716; C -4.451 1.684 -0.334; C -3.426 2.472 0.161; C -2.159 1.931 0.264; N -1.891 0.678 -0.107; H -2.596 -1.081 -0.901; H -4.936 -0.269 -1.112; H -5.455 2.079 -0.424; H -3.597 3.495 0.467; H -1.328 2.502 0.655"}}, {"species": "Cu(hfac)2", "name": "bis(hexafluoroacetylacetonato)copper", "formula": "C10H2CuF12O4", "spin": "doublet", "⟨S²⟩_in_ωB97M-V": 0.752, "starts_relaxed": {"by the learned potential": 32, "by DFT, until clearly higher": 3}, "in_PBE0-D3(BJ)": {"bonds_to_the_centre": [{"ligand": "hfac", "count": 2, "binds": "by 2 of its 2 possible donor atoms", "distances_Å": {"Cu–O": [1.911, 1.911]}, "sum_of_those_bonds'_orders": 0.57, "ligand's_intrinsic_charge_e": -0.65}], "angles_degrees": {"O–Cu–O": [88, 92, 180]}, "centre's_charge_e": {"intrinsic": 1.3, "Bader": 1.28}, "centre's_intrinsic_spin_population": 0.69, "dipole_moment_D": 0.0, "highest_filled_level_eV": -8.12, "orbital_gap_eV": 4.75, "zero_point_energy_kJ_per_mol": 356.3, "entropy_at_298_K_J_per_mol_K": 715, "strongest_harmonic_infrared_bands_[cm⁻¹,km/mol]": [[1210, 984], [1241, 1064], [1278, 992], [1544, 457], [1695, 914]], "atoms_Å": "Cu 0.000 0.000 0.000; F -4.083 0.691 1.952; C -4.118 0.530 0.632; F -5.036 1.362 0.139; F -4.506 -0.715 0.370; C -2.723 0.782 0.035; O -1.848 0.007 0.487; C -2.563 1.794 -0.903; C -1.314 2.043 -1.458; C -1.168 3.169 -2.495; F -0.293 4.074 -2.063; F -0.723 2.670 -3.646; F -2.323 3.790 -2.732; O -0.235 1.451 -1.221; H -3.410 2.387 -1.202; F 0.293 -4.092 2.025; C 1.162 -3.189 2.472; F 2.317 -3.809 2.710; F 0.708 -2.704 3.625; C 1.311 -2.052 1.448; O 0.232 -1.460 1.210; C 2.563 -1.794 0.903; C 2.726 -0.773 -0.025; C 4.124 -0.511 -0.609; F 5.040 -1.346 -0.119; F 4.507 0.732 -0.328; F 4.098 -0.655 -1.931; O 1.851 0.003 -0.475; H 3.410 -2.388 1.201"}}, {"species": "pyridine", "name": "pyridine", "formula": "C5H5N", "smiles": "c1ccncc1", "spin": "singlet"}], "run_times": ["search over shapes, conformers and spins, with the learned potential OrbMol-v2, 3 runs (11 to 40 atoms): 12 to 538 s each on 4 vCPUs (AMD EPYC).", "PBE0-D3(BJ) relaxations and vibrations, in the DFT code (40 atoms): 2,378 s on 32 vCPUs (AMD EPYC).", "single points in four functionals, with PBE0's charges and bond orders, in the DFT code (40 atoms): 1,232 s on 32 vCPUs (Intel Xeon).", "PBE0-D3(BJ) relaxations and vibrations, in the DFT code (29 atoms): 4,206 s on 16 vCPUs (AMD EPYC).", "single points in four functionals, with PBE0's charges and bond orders, in the DFT code (29 atoms): 487 s on 16 vCPUs (AMD EPYC).", "PBE0-D3(BJ) relaxations and vibrations, in the DFT code (11 atoms): 23 s on 4 vCPUs (AMD EPYC).", "single points in four functionals, with PBE0's charges and bond orders, in the DFT code (11 atoms): 44 s on 4 vCPUs (AMD EPYC).", "PBE0-D3(BJ) single points of the two unrelaxed fragments, in the DFT code (29 atoms): 68 s on 16 vCPUs (AMD EPYC)."]}